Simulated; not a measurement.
{"formula": "TlMnCl3", "space_group": "Pm-3m", "property": "relaxed structure and ground state", "method": {"name": "vdW-DF2", "program": "VASP 6.6.1", "in_general": "The crystal is relaxed with density functional theory in VASP, a plane-wave PAW code, using vdW-DF2, a nonlocal van der Waals functional, with spin. DFT starts from a learned potential's guess (PET-MAD or PET-OMat) where that lies near the starting structure, and from the starting structure too where the guess goes far. A few collinear magnetic orders are tried wherever a moment survives, and the relaxation keeps the starting symmetry unless such an order lowers it. All this is at 0 K, for perfectly ordered crystals, without zero-point energy, spin–orbit coupling or a Hubbard U. VASP gives the energies, forces and stresses, and our own optimiser moves the atoms and the cell, with the stress corrected for the finite cutoff.", "caveats": ["Spin–orbit coupling, which is left out, may narrow this gap. In our tests on 202 insulators with thallium, pooled over methods from PBE and r²SCAN to hybrids and G₀W₀, it took 0.15 eV off the gap in the median, and up to 1.0.", "This functional's exchange is a GGA's, which makes a magnetic insulator's gap far too narrow, or closes it. In our test rev-vdW-DF2 gave NiCl₂ 1.0 eV, where HSE06 gave 4.2."]}, "notes": ["This functional's exchange is a GGA's, which makes a magnetic insulator's gap far too narrow, or closes it. In our test rev-vdW-DF2 gave NiCl₂ 1.0 eV, where HSE06 gave 4.2."], "structure": {"cell": {"a": 5.128}, "sites": [["Tl", "1a", 0, 0, 0], ["Mn", "1b", 0.5, 0.5, 0.5], ["Cl", "3c", 0, 0.5, 0.5]], "relaxed_in": "vdW-DF2", "starting_structure": "a calculated one from the Materials Project", "before_relaxation": {"space_group": "Pm-3m", "cell": {"a": 5.069}, "sites": [["Tl", "1a", 0, 0, 0], ["Mn", "1b", 0.5, 0.5, 0.5], ["Cl", "3c", 0, 0.5, 0.5]]}}, "values": {"volume_Å3_per_atom": 26.98, "density_g_per_cm3": 4.5, "formation_energy_eV_per_atom": -1.38, "band_gap_eV": 2.42, "least_direct_gap_eV": 2.42, "magnetic_order": "antiferromagnetic", "net_spin_moment_μB_per_formula_unit": 0.0, "largest_atomic_spin_moment_μB": 4.3}, "notes_on_the_results": {"notes": ["Relaxed TlMnCl₃: space group Pm-3m, 5 atoms in the primitive cell, 26.98 Å³ per atom, 4.50 g/cm³", "Neighbours: Tl has 12 Cl at 3.63 Å [TlCl₁₂ cuboctahedron]. Mn has 6 Cl at 2.56 Å [MnCl₆ octahedron]. Cl has 2 Mn at 2.56 Å (180° apart) and 4 Tl at 3.63 Å.", "Formation energy: −1.380 eV per atom, from hcp Tl (space group P6_3/mmc), antiferromagnetic γ-Mn (space group I4/mmm, not its usual form) and Cl₂ molecules.", "Magnetism: antiferromagnetic, with no net moment. Spins are opposed in all of the Mn–Mn pairs at 5.13 Å and in none at 7.25 Å. The spins form alternating (111) layers, 3.0 Å apart. The pairs that Cl bridges at over 140° are Mn–Cl–Mn at 5.13 Å (180°), all opposed. The moments within atomic spheres, whose radii are about 0.4 of each atom's shortest bond and so grow with it, are Mn ±4.30 μB.", "This is the lowest state found from four collinear starts. On the structure relaxed from parallel spins, rougher runs with fewer k-points give the states these energies in meV per Mn, by the share of Mn–Mn pairs that are opposed: this order (all at 5.15 Å), −105; 2/3 at 5.15 Å, −77; 1/3 at 5.15 Å, −42; parallel, 0. With each relaxed and with the full k-points, this state lies 109 meV per Mn below parallel spins.", "Band gap (vdW-DF2): 2.42 eV, direct. That is in the zone of the magnetic cell, which is twice as large as the crystal's primitive cell and folds its bands. Spin–orbit coupling, which is left out, may narrow this gap. In our tests on 202 insulators with thallium, pooled over methods from PBE and r²SCAN to hybrids and G₀W₀, it took 0.15 eV off the gap in the median, and up to 1.0."]}, "run_times": {"this_calculation": ["The learned potential PET-OMat, first guess at the structure, which DFT may not use (5 atoms): 7 s on 4 vCPUs (AMD EPYC).", "VASP, vdW-DF2 single point, 5 runs (spin-polarised, light settings): from 23 s (5 atoms, 32 k-points) to 40 s (10 atoms, 16 k-points) on 16 vCPUs, summing to 2.8 min.", "The learned potential PET-OMat, finite-difference Hessian to precondition DFT's relaxation, 4 runs: from 9 s (5 atoms) to 10 s (10 atoms) on 4 vCPUs (AMD EPYC), summing to 38 s.", "VASP, vdW-DF2 relaxation, 4 runs (spin-polarised, 3 steps): from 63 s (5 atoms, 32 k-points) to 3.4 min (10 atoms, 4×4×4 k-mesh) on 16 vCPUs, summing to 8.2 min.", "VASP, vdW-DF2 single point with band energies (10 atoms, 4×4×4 k-mesh, bands at 23 k-points, spin-polarised): 3.6 min on 16 vCPUs (AMD EPYC).", "Together these used 3.9 vCPU-hours."]}}